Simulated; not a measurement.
{"formula": "TaNb3Mo4", "space_group": "Pmmm", "property": "optical response and colour of a metal", "method": {"name": "r²SCAN", "program": "dft", "known_error": "In our tests on 21 metals, its reflectance near 633 nm missed the measured one by 4 percentage points in the median, but by 19 to 28 in copper, TiN and AuAl₂, and in an earlier test by 38 in VN."}, "notes": ["The spectrum is that of independent particles, without local fields or spin–orbit coupling. The free electrons' damping isn't calculated, but taken as 0.1 eV. The transitions between bands are smeared by 0.1 eV, and their lifetimes, which would smooth peaks and dips, are left out.", "A reflectance is a flat surface's at normal incidence, and the colour is that of its mirror reflection in daylight. They and ε are means over polarisations. The film is free-standing and has that mean ε, and the sunlight is AM1.5G. The sphere is far smaller than the wavelength, and a value for a range is a mean over photon energy.", "The lowest plasmon is taken as the first energy at which ε₁ rises through zero with an ε₂ under 2, or under 5 if that zero is sharp. The strongest peak of energy loss can lie far higher. Over 8 eV ε₁ often grazes zero, so the plasmon can be many eV wide, and another zero could have counted. Its energy hasn't been tested against measurement."], "structure": {"cell": {"a": 3.217, "b": 4.549, "c": 9.1}, "sites": [["Ta", "1a", 0, 0, 0], ["Nb", "1c", 0, 0, 0.5], ["Nb", "2r", 0, 0.5, 0.2491], ["Mo", "1f", 0.5, 0.5, 0], ["Mo", "1h", 0.5, 0.5, 0.5], ["Mo", "2s", 0.5, 0, 0.2503]], "relaxed_in": "r²SCAN", "starting_structure": "a calculated one from the Alexandria database"}, "values": {"unscreened_plasma_energy_of_free_electrons_eV": 7.98, "least_unscreened_plasma_energy_over_polarisations_eV": 7.59, "polarisation_of_plasmon_and_onset": "none, as they are those of the mean ε", "lowest_plasmon_eV": 11.02, "interband_onset_eV": null, "reflectance_percent": {"450 nm": 56, "550 nm": 53, "633 nm": 57, "650 nm": 58}, "permittivity_at_633_nm": {"ε1": -3.6, "ε2": 19}, "interband_ε2": {"0.5 eV": 52, "0.75 eV": 33, "1 eV": 28, "1.25 eV": 28, "1.5 eV": 25, "2 eV": 18, "3 eV": 21, "5 eV": 20}, "plasmonic_quality_−ε1/ε2_at_633_nm": 0.19, "colour_CIELAB": {"L*": 78, "a*": 3, "b*": -2, "C*": 4}, "sunlight_absorbed_by_an_opaque_piece_percent": 32, "daylight_through_a_10_nm_film_percent": 22, "width_of_hyperbolic_range_eV": 0.0, "absorption_of_a_small_sphere_in_water_um2_per_um3": {"400 to 700 nm": 12, "700 to 1350 nm": 3.8}, "mean_interband_ε2_from_800_to_2500_nm": 31}, "ground_state": {"method": "r²SCAN", "program": "dft", "energy_above_hull_meV_per_atom": 2, "magnetic_order": "none"}, "notes_on_the_results": {"notes": ["The free electrons' plasma energy is 7.98 eV (8.2 along a, 8.1 along b and 7.6 along c). The mean ε₁ first rises through zero at 2.15 eV, but with an ε₂ of 20 that is too damped to count as a plasmon. The lowest zero that is sharp, or has little loss, is the plasmon at 11.02 eV.", "Up to 8 eV, the mean ε₂ of the transitions between bands has local peaks of 24 at 2.7 eV and 25 at 4.1 eV. It is already over 1 at 0.3 eV, the lowest energy that is looked at, so no onset is given. A clear window, in which it stays under 1 just above the plasmon, is looked for only where the plasmon lies under 5 eV.", "The absorption of a small sphere of it in water has no strong, clear peak between 0.5 and 5 eV, but rises to 27 μm² per μm³ by 5 eV. The sphere's plasmon needs ε₁ near −3.5 and a small ε₂.", "From 2.80 eV to 2.85 eV, ε₁ is negative for one polarisation and positive for another, and that is the widest of several such stretches. But to count as hyperbolic it has to be larger in size than ε₂ in both, and no such range is 0.05 eV wide. Within that stretch it comes nearest at 2.82 eV, where ε is −0.01 + 23i along a, 0.08 + 23i along b and −0.08 + 23i along c."]}, "run_times": {"this_property": ["r²SCAN single point with independent-particle optics (8 atoms, 440 k-points, 81 empty bands, k·p interpolation between the k-points): 33 min on 4 vCPUs (AMD EPYC)."]}}